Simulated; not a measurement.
{"formula": "Ba2Rh5Si4", "space_group": "Fmmm", "property": "optical response and colour of a metal", "method": {"name": "r²SCAN", "program": "dft", "known_error": "In our tests on 21 metals, its reflectance near 633 nm missed the measured one by 4 percentage points in the median, but by 19 to 28 in copper, TiN and AuAl₂, and in an earlier test by 38 in VN."}, "notes": ["The spectrum is that of independent particles, without local fields or spin–orbit coupling. The free electrons' damping isn't calculated, but taken as 0.1 eV. The transitions between bands are smeared by 0.1 eV, and their lifetimes, which would smooth peaks and dips, are left out.", "A reflectance is a flat surface's at normal incidence, and the colour is that of its mirror reflection in daylight. They and ε are means over polarisations. The film is free-standing and has that mean ε, and the sunlight is AM1.5G. The sphere is far smaller than the wavelength, and a value for a range is a mean over photon energy.", "The lowest plasmon is taken as the first energy at which ε₁ rises through zero with an ε₂ under 2, or under 5 if that zero is sharp. The strongest peak of energy loss can lie far higher. Over 8 eV ε₁ often grazes zero, so the plasmon can be many eV wide, and another zero could have counted. Its energy hasn't been tested against measurement."], "values": {"unscreened_plasma_energy_of_free_electrons_eV": 3.13, "least_unscreened_plasma_energy_over_polarisations_eV": 2.02, "polarisation_of_plasmon_and_onset": "along c", "lowest_plasmon_eV": 12.32, "interband_onset_eV": null, "reflectance_percent": {"450 nm": 36, "550 nm": 47, "633 nm": 49, "650 nm": 50}, "permittivity_at_633_nm": {"ε1": 0.58, "ε2": 12}, "interband_ε2": {"0.5 eV": 63, "0.75 eV": 24, "1 eV": 17, "1.25 eV": 18, "1.5 eV": 18, "2 eV": 13, "3 eV": 8.7, "5 eV": 6.3}, "colour_CIELAB": {"L*": 74, "a*": -1, "b*": 11, "C*": 11}, "sunlight_absorbed_by_an_opaque_piece_percent": 48, "daylight_through_a_10_nm_film_percent": 38, "width_of_hyperbolic_range_eV": 0.0, "absorption_of_a_small_sphere_in_water_um2_per_um3": {"400 to 700 nm": 22, "700 to 1350 nm": 6.3}, "mean_interband_ε2_from_800_to_2500_nm": 24}, "structure": {"cell": {"a": 5.841, "b": 10.604, "c": 13.384}, "sites": [["Ba", "8i", 0, 0, 0.3662], ["Rh", "4a", 0, 0, 0], ["Rh", "8e", 0.25, 0.25, 0], ["Rh", "8f", 0.25, 0.25, 0.25], ["Si", "16m", 0, 0.1653, 0.1266]], "relaxed_in": "r²SCAN", "starting_structure": "a calculated one from the Alexandria database"}, "ground_state": {"method": "r²SCAN", "program": "dft", "energy_above_hull_meV_per_atom": 60, "magnetic_order": "none"}, "notes_on_the_results": {"notes": ["The free electrons' plasma energy is 3.13 eV (2.0 along a, 2.6 along b and 4.3 along c). The plasmon is given for light polarised along c, where the crystal conducts best. That polarisation's ε₁ first rises through zero at 2.78 eV, but with an ε₂ of 6.5 that is too damped to count as a plasmon. The lowest zero that is sharp, or has little loss, is the plasmon at 12.32 eV.", "For light polarised along c, the ε₂ of the transitions between bands is already over 1 at 0.3 eV, the lowest energy that is looked at, so no onset is given. A clear window, in which it stays under 1 just above the plasmon, is looked for only where the plasmon lies under 5 eV.", "At 633 nm, by axis, ε is 5.4 + 14i along a, 2.1 + 14i along b and −5.7 + 9.3i along c. Depending on the polarisation, it reflects 43% along a, 46% along b and 57% along c, a contrast of 15 points by the unrounded values.", "The absorption of a small sphere of it in water has no strong, clear peak between 0.5 and 5 eV, but rises to 50 μm² per μm³ by 5 eV. The sphere's plasmon needs ε₁ near −3.5 and a small ε₂.", "From 0.86 eV to 2.77 eV, ε₁ is negative for one polarisation and positive for another, and that is the widest of several such stretches. But to count as hyperbolic it has to be larger in size than ε₂ in both, and no such range is 0.05 eV wide. Within that stretch it comes nearest at 1.05 eV, where ε is 9.2 + 15i along a, 0.07 + 18i along b and −27 + 19i along c."]}, "run_times": {"this_property": ["r²SCAN single point with independent-particle optics (11 atoms, 320 k-points, 80-point k-mesh for the optics, 158 bands, k·p interpolation between the k-points): 93 s on 4 vCPUs (AMD EPYC)."]}}